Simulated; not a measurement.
{"formula": "CeThSn6", "space_group": "P4/mmm", "property": "Mössbauer parameters", "of": {"nucleus": "119Sn"}, "method": {"name": "r²SCAN", "program": "dft", "known_error": "In our tests its isomer shifts missed 27 measured ones by 0.12 mm/s on average, and its splittings were typically a quarter off, and too large for tin(II)."}, "notes": ["The parameters are for atoms at rest. Velocities are for the γ ray of 23.87 keV. The splitting has the sign of eQVzz, for the excited level's tabulated quadrupole moment Q of −132 mb (Stone, IAEA, INDC(NDS)-0833, 2021). A site's number counts its element's sites in the structure's order.", "The hyperfine field rests on the calculated magnetic order, leaves out its orbital and dipolar parts, and isn't given as a value. At Sb in Pd₂MnSb it was 15% too large (Phys. Rev. C 13, OSTI 7362589).", "The isomer shift is against CaSnO₃ or SnO₂, from the density at the nucleus by a straight line that is fitted to the measured shifts of 27 sites. How well it ranks similar crystals hasn't been tested.", "Spin–orbit coupling is left out, which can move the gradients at and beside Ce, Th and Sn. In our tests it moved some heavy elements' by next to nothing, and Bi's in Bi₂Se₃ by over half.", "The gradients are those of the magnetic state, whose order, uneven filling of the orbitals or slight distortion can give a site a gradient or an asymmetry that the structure's symmetry forbids.", "The remaining notes are on the crystal's structure and ground state.", "r²SCAN leaves the 4f electron of trivalent Ce at the Fermi level, which can make an insulator a metal. A partly filled 4f shell has several states in r²SCAN, and a calculation can end in one that is up to 0.1 eV per atom above the lowest. r²SCAN puts grey tin, the reference for Sn, about 0.1 eV per atom too far below white tin, the metal (against the real difference in Mehl et al., arXiv:2010.07168). So a metal's formation energy can be about 0.1 eV too high for each Sn atom, as our fit to measured intermetallics also finds, with a wide scatter. That changes its energy above the hull only where elemental Sn is a competing phase.", "r²SCAN can give a metal moments that are too large, or that the real one lacks, and can choose the wrong order."], "structure": {"cell": {"a": 4.75, "c": 9.426}, "sites": [["Ce", "1a", 0, 0, 0], ["Th", "1b", 0, 0, 0.5], ["Sn", "1c", 0.5, 0.5, 0], ["Sn", "1d", 0.5, 0.5, 0.5], ["Sn", "4i", 0, 0.5, 0.2487]], "relaxed_in": "r²SCAN", "starting_structure": "a calculated one from the Alexandria database"}, "values": {"sites": {"Sn1": {"isomer_shift_mm_per_s": 2.42, "quadrupole_splitting_mm_per_s": -1.41, "Vzz_1e21_V_per_m2": 17.0, "asymmetry": 0, "Vzz_axis": "along c", "contact_hyperfine_field_T": null}, "Sn2": {"isomer_shift_mm_per_s": 2.34, "quadrupole_splitting_mm_per_s": -1.71, "Vzz_1e21_V_per_m2": 20.6, "asymmetry": 0, "Vzz_axis": "along c", "contact_hyperfine_field_T": null}, "Sn3": {"isomer_shift_mm_per_s": 2.39, "quadrupole_splitting_mm_per_s": -1.57, "Vzz_1e21_V_per_m2": 19.0, "asymmetry": 0.1, "Vzz_axis": "at right angles to c", "contact_hyperfine_field_T": null}}, "mean_isomer_shift_mm_per_s": 2.39}, "ground_state": {"method": "r²SCAN", "program": "dft", "energy_above_hull_meV_per_atom": 10, "magnetic_order": "antiferromagnetic"}, "notes_on_the_results": {"notes": ["At Sn1, a coarser mesh of k-points changes the quadrupole splitting by 0.08 mm/s.", "At Sn1 the calculation gives a contact hyperfine field of zero.", "At Sn2 the calculation gives a contact hyperfine field of zero.", "At Sn3 the calculation gives a contact hyperfine field of zero.", "By Löwdin's projections, Sn1's valence shell holds 1.50 s and 2.51 p electrons, of which the p orbital along the axis of Vzz holds 0.73 electrons, and the two across it 0.89 each on average; Sn2's valence shell holds 1.47 s and 2.54 p electrons, of which the p orbital along the axis of Vzz holds 0.71 electrons, and the two across it 0.91 each on average; Sn3's valence shell holds 1.48 s and 2.52 p electrons, of which the p orbital along the axis of Vzz holds 0.72 electrons, and the two across it 0.90 each on average. These counts move charge from anions to cations, so they compare only between sites with like neighbours, and to about 0.03 electron. In our tests such counts followed large changes of a gradient, but not always those of about 10%. In a few test crystals an s electron was worth about +3.6 mm/s of shift, and a p electron −0.4."]}, "run_times": {"this_property": ["r²SCAN single point with electric field gradients, 2 runs (32 atoms, spin-polarised): 39 s (72 k-points) and 1.9 min (128 k-points) on 16 vCPUs (AMD EPYC).", "r²SCAN single point (32 atoms, 128 k-points, spin-polarised): 2.5 min on 16 vCPUs (AMD EPYC).", "Together these used 82 vCPU-minutes."]}}